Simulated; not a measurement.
{"material": "KTaO₃/Ba₀.₅Ca₀.₅SnO₃ on SrZr₀.₅Sn₀.₅O₃(001)", "family": "junctions of perovskite oxides", "design": {"substrate": "SrZr0.5Sn0.5O3", "face": "001", "first": "KTaO3", "second": "Ba0.5Ca0.5SnO3"}, "junction": "KTaO₃/Ba₀.₅Ca₀.₅SnO₃ on SrZr₀.₅Sn₀.₅O₃(001)", "structure": "perovskite", "substrate": "SrZr₀.₅Sn₀.₅O₃", "face": "(001)", "method": {"program": "dft", "version": "0.2.0 for most permittivities and relaxations of superlattices", "settings": "PAW at 520 eV. Each layer is relaxed in r²SCAN as a strained bulk crystal. Its band edges are those of a dielectric-dependent hybrid, which is PBE0 with its share of exact exchange set once to the inverse of the layer's electronic permittivity in r²SCAN. r²SCAN adds the shifts from a finer k-mesh and from spin–orbit coupling. The potentials at the atoms of an r²SCAN superlattice line up the two layers, whose middles are held while the interfaces relax, and the barriers are the mean of its two interfaces'."}, "check_against_measurements": {"summary": "The barrier for holes was compared with five measured junctions (Schafranek et al., 2011; Treske et al., 2015; Baniecki et al., 2017; Kim et al., 2019; Hoffmann et al., 2026), which are too few for a verdict. Two of the five are photoemission values that their authors think 0.3 and 0.4 eV too small, and two more junctions were left out since laboratories disagree. Its mean error was 0.58 eV in a value, more than the measured values' mean size of 0.34 eV, and 0.43 eV in a change between two junctions, which beats predicting no change (0.73 eV) only through one of the five. Two barriers calculated as 1.1 eV were measured as 0.16 and 0.30 eV, and one calculated as −0.54 eV as 0.15 eV. HSE06, which hadn't been chosen beforehand, did better on the same five, with 0.37 eV in a value and 0.16 eV in a change. The barrier for electrons did worse than predicting no change, with a mean error of 1.2 eV on six junctions, whose values were derived from valence offsets and gaps, or from tunnelling fits that their authors call underestimates (Kim et al., 2017 and 2019; Cho et al., 2021). Alloys and the gaps are unchecked.", "properties": {"barrier for holes": {"bar": "missed, with too few cases, an error in a change of 0.43 eV, against a bar of 0.35 and 0.73 for predicting no change, and an error in a value of 0.58 eV, against a bar of 0.17", "least_change_taken_as_resolved": "0.75 eV"}}, "failed": {"barrier for electrons": "an error in a change of 0.83 eV, against a bar of 0.13 and 0.27 for predicting no change"}}, "warnings": "An alloy is one small ordered cell, the interfaces are undoped, and the atoms don't vibrate. Whether a layer could be grown, or would relax its strain, separate or take another structure, is untested. Each bulk layer keeps a centre of inversion, so a ferroelectric is calculated unpolarised. The superlattice's free planes can polarise. In five junctions with a titanate, barring their moves in the plane changed the r²SCAN line-up by up to 0.05 eV. Relaxed in the DFT code's r²SCAN, eleven alloys' lattice constants lay from 0.1% below to 0.8% above the interpolated ones, so an alloy's strains can be out by that much. Two B cations in equal amounts are in rock-salt order, whose gap may be far from a random alloy's. The layers share an AO plane at one interface and a BO₂ plane at the other, and the barriers are the mean of the two. Those planes leave no charge even where the cations' valences differ, so any electron gas is left out.", "definitions": "The barrier for electrons is the second layer's conduction edge less the first's, and that for holes is the first's valence edge less the second's. Of the four methods, the last is the result, and the only one that the check against measurements speaks of. The substrate only sets the lattice in the plane. Strain is positive under tension, against a lattice that in an alloy is interpolated linearly between calculated ones.", "barriers_from_the_first_layer_into_the_second_eV": {"r²SCAN": {"electrons": -0.309, "holes": 0.215}, "HSE06": {"electrons": -0.472, "holes": 0.332}, "dielectric-dependent hybrid": {"electrons": -0.398, "holes": 0.553}, "that hybrid with spin–orbit coupling": {"electrons": -0.255, "holes": 0.548}}, "calculated_alignment": "staggered (type II)", "layers": [{"material": "KTaO₃", "is_an_ordered_model_of_an_alloy": false, "strains_along_the_cell_vectors_in_the_plane_percent": [2.22, 2.22], "principal_strains_in_the_plane_percent": [2.22, 2.22], "strain_along_the_growth_percent": -0.75, "mean_bonds_A": {"Ta–O": 2.02}, "mean_B_O_B_angles_degrees": {"in the plane": 180.0, "across the plane": 180.0}, "electronic_permittivity_r2scan": 4.98, "share_of_exact_exchange": 0.201, "orbitals_of_the_edges_r2scan": {"valence": {"O 2p": 1.0}, "conduction": {"Ta 5d": 1.0}}, "gap_eV": {"r²SCAN": 2.466, "HSE06": 3.407, "dielectric-dependent hybrid": 3.726, "that hybrid with spin–orbit coupling": 3.592}, "structure_before_relaxing_A": {"symbols": ["O", "O", "O", "O", "O", "O", "O", "O", "O", "O", "O", "O", "Ta", "Ta", "Ta", "Ta", "K", "K", "K", "K"], "cell": [[5.768, 0.0, 0.0], [0.0, 5.768, 0.0], [0.0, 0.0, 7.875784]], "positions": [[1.2978, 1.5862, -0.196905], [4.1818, 1.2978, 0.196905], [1.5862, 4.4702, -0.196905], [4.4702, 4.1818, 0.196905], [0.288385, 0.0, 1.968946], [2.595615, 2.884, 1.968946], [1.2978, 1.5862, 4.134796], [4.1818, 1.2978, 3.740987], [1.5862, 4.4702, 4.134796], [4.4702, 4.1818, 3.740987], [-0.288385, 0.0, 5.906838], [3.172385, 2.884, 5.906838], [0.0, 0.0, 0.0], [2.884, 2.884, 0.0], [0.0, 0.0, 3.937892], [2.884, 2.884, 3.937892], [2.884, 0.0, 1.968946], [0.0, 2.884, 1.968946], [2.884, 0.0, 5.906838], [0.0, 2.884, 5.906838]]}, "structure_after_relaxing_A": {"symbols": ["O", "O", "O", "O", "O", "O", "O", "O", "O", "O", "O", "O", "Ta", "Ta", "Ta", "Ta", "K", "K", "K", "K"], "cell": [[5.768, 0.0, 0.0], [0.0, 5.768, 0.0], [0.0, 0.0, 7.92047]], "positions": [[1.442008, 1.441992, 7.920474], [4.326008, 1.442008, -4e-06], [1.441992, 4.325992, 7.920474], [4.325992, 4.326008, -4e-06], [5e-06, -3e-06, 1.980118], [2.883995, 2.883997, 1.980118], [1.442008, 1.441992, 3.960231], [4.326008, 1.442008, 3.960239], [1.441992, 4.325992, 3.960231], [4.325992, 4.326008, 3.960239], [5.767995, 3e-06, 5.940353], [2.884005, 2.884003, 5.940353], [-0.0, 0.0, 0.0], [2.884, 2.884, 0.0], [-0.0, 0.0, 3.960235], [2.884, 2.884, 3.960235], [2.884008, -5e-06, 1.980118], [-8e-06, 2.883995, 1.980118], [2.883992, 5e-06, 5.940353], [8e-06, 2.884005, 5.940353]]}}, {"material": "Ba₀.₅Ca₀.₅SnO₃", "is_an_ordered_model_of_an_alloy": true, "strains_along_the_cell_vectors_in_the_plane_percent": [0.89, 0.89], "principal_strains_in_the_plane_percent": [0.89, 0.89], "strain_along_the_growth_percent": -0.0, "mean_bonds_A": {"Sn–O": 2.071}, "mean_B_O_B_angles_degrees": {"in the plane": 160.4, "across the plane": 156.1}, "electronic_permittivity_r2scan": 4.18, "share_of_exact_exchange": 0.239, "orbitals_of_the_edges_r2scan": {"valence": {"O 2p": 0.989, "Ba 5p": 0.009}, "conduction": {"O 2s": 0.23, "O 2p": 0.209, "Sn 5s": 0.468, "Ba 5s": 0.005, "Ba 6s": 0.047, "Ca 4s": 0.038}}, "gap_eV": {"r²SCAN": 2.371, "HSE06": 3.268, "dielectric-dependent hybrid": 3.882, "that hybrid with spin–orbit coupling": 3.885}, "structure_before_relaxing_A": {"symbols": ["O", "O", "O", "O", "O", "O", "O", "O", "O", "O", "O", "O", "Sn", "Sn", "Sn", "Sn", "Ba", "Ca", "Ba", "Ca"], "cell": [[5.768, 0.0, 0.0], [0.0, 5.768, 0.0], [0.0, 0.0, 8.043027]], "positions": [[1.2978, 1.5862, -0.201052], [4.1818, 1.2978, 0.201052], [1.5862, 4.4702, -0.201052], [4.4702, 4.1818, 0.201052], [0.288434, 0.0, 2.010757], [2.595566, 2.884, 2.010757], [1.2978, 1.5862, 4.222566], [4.1818, 1.2978, 3.820461], [1.5862, 4.4702, 4.222566], [4.4702, 4.1818, 3.820461], [-0.288434, 0.0, 6.03227], [3.172434, 2.884, 6.03227], [0.0, 0.0, 0.0], [2.884, 2.884, 0.0], [0.0, 0.0, 4.021513], [2.884, 2.884, 4.021513], [2.884, 0.0, 2.010757], [0.0, 2.884, 2.010757], [2.884, 0.0, 6.03227], [0.0, 2.884, 6.03227]]}, "structure_after_relaxing_A": {"symbols": ["O", "O", "O", "O", "O", "O", "O", "O", "O", "O", "O", "O", "Sn", "Sn", "Sn", "Sn", "Ba", "Ca", "Ba", "Ca"], "cell": [[5.768, 0.0, 0.0], [0.0, 5.768, 0.0], [0.0, 0.0, 8.08578]], "positions": [[1.222557, 1.660631, 7.71765], [4.183271, 1.301441, 0.106209], [1.584729, 4.466559, 7.979571], [4.545443, 4.107369, 0.36813], [0.238655, 0.324517, 2.021445], [2.448692, 2.76071, 2.021445], [1.222557, 1.660631, 4.41102], [4.183271, 1.301441, 3.936681], [1.584729, 4.466559, 4.149099], [4.545443, 4.107369, 3.67476], [5.529345, -0.324517, 6.064335], [3.319308, 3.00729, 6.064335], [0.0, -0.0, -0.0], [2.884, 2.884, -0.0], [0.0, -0.0, 4.04289], [2.884, 2.884, 4.04289], [2.914729, -0.074742, 2.021445], [0.02197, 2.741947, 2.021445], [2.853271, 0.074742, 6.064335], [-0.02197, 3.026053, 6.064335]]}}], "superlattice": {"thicknesses_A": {"Ba₀.₅Ca₀.₅SnO₃": 22.2, "KTaO₃": 25.7}, "atoms_held": [1, 3, 6, 8, 11, 14, 17, 20, 23, 26, 29, 31, 34, 36, 39, 42, 45, 48, 51, 53, 56, 59, 63, 66, 70, 73, 76, 79, 82, 85, 89, 92, 95, 98, 102, 105, 108, 111, 115, 118], "structure_before_relaxing_A": {"symbols": ["O", "O", "O", "O", "O", "O", "O", "O", "O", "O", "O", "O", "O", "O", "O", "O", "O", "O", "O", "O", "O", "O", "O", "O", "O", "O", "O", "O", "O", "O", "O", "O", "O", "Sn", "Sn", "Sn", "Sn", "Sn", "Sn", "Sn", "Sn", "Sn", "Sn", "Sn", "Ba", "Ba", "Ba", "Ca", "Ca", "Ca", "Ba", "Ba", "Ca", "Ca", "Ca", "O", "O", "O", "O", "O", "O", "O", "O", "O", "O", "O", "O", "O", "O", "O", "O", "O", "O", "O", "O", "O", "O", "O", "O", "O", "O", "O", "O", "O", "O", "O", "O", "O", "O", "O", "O", "O", "O", "O", "Ta", "Ta", "Ta", "Ta", "Ta", "Ta", "Ta", "Ta", "Ta", "Ta", "Ta", "Ta", "Ta", "K", "K", "K", "K", "K", "K", "K", "K", "K", "K", "K", "K", "K"], "cell": [[5.768, 0.0, 0.0], [0.0, 5.768, 0.0], [0.0, 0.0, 47.977422]], "positions": [[1.222557, 1.660631, 47.609292], [1.222557, 1.660631, 7.71765], [1.222557, 1.660631, 15.80343], [4.183271, 1.301441, 8.191989], [4.183271, 1.301441, 16.277769], [1.584729, 4.466559, 47.871214], [1.584729, 4.466559, 7.979571], [1.584729, 4.466559, 16.065351], [4.545443, 4.107369, 8.45391], [4.545443, 4.107369, 16.53969], [0.238655, 0.324517, 2.021445], [0.238655, 0.324517, 10.107225], [0.238655, 0.324517, 18.193005], [2.448692, 2.76071, 2.021445], [2.448692, 2.76071, 10.107225], [2.448692, 2.76071, 18.193005], [1.222557, 1.660631, 4.41102], [1.222557, 1.660631, 12.4968], [1.222557, 1.660631, 20.58258], [4.183271, 1.301441, 3.936681], [4.183271, 1.301441, 12.022461], [4.183271, 1.301441, 20.108241], [1.584729, 4.466559, 4.149099], [1.584729, 4.466559, 12.234879], [1.584729, 4.466559, 20.320659], [4.545443, 4.107369, 3.67476], [4.545443, 4.107369, 11.76054], [4.545443, 4.107369, 19.84632], [5.529345, 5.443483, 6.064335], [5.529345, 5.443483, 14.150115], [3.319308, 3.00729, 6.064335], [3.319308, 3.00729, 14.150115], [3.319308, 3.00729, 22.235895], [-0.0, -0.0, -0.0], [-0.0, -0.0, 8.08578], [-0.0, -0.0, 16.17156], [2.884, 2.884, 8.08578], [2.884, 2.884, 16.17156], [-0.0, -0.0, 4.04289], [-0.0, -0.0, 12.12867], [-0.0, -0.0, 20.21445], [2.884, 2.884, 4.04289], [2.884, 2.884, 12.12867], [2.884, 2.884, 20.21445], [2.914729, 5.693258, 2.021445], [2.914729, 5.693258, 10.107225], [2.914729, 5.693258, 18.193005], [0.02197, 2.741947, 2.021445], [0.02197, 2.741947, 10.107225], [0.02197, 2.741947, 18.193005], [2.853271, 0.074742, 6.064335], [2.853271, 0.074742, 14.150115], [5.74603, 3.026053, 6.064335], [5.74603, 3.026053, 14.150115], [5.74603, 3.026053, 22.235895], [1.442008, 1.441992, 24.216016], [1.442008, 1.441992, 32.136486], [1.442008, 1.441992, 40.056956], [4.326008, 1.442008, 24.216008], [4.326008, 1.442008, 32.136478], [4.326008, 1.442008, 40.056948], [4.326008, 1.442008, -4e-06], [1.441992, 4.325992, 24.216016], [1.441992, 4.325992, 32.136486], [1.441992, 4.325992, 40.056956], [4.325992, 4.326008, 24.216008], [4.325992, 4.326008, 32.136478], [4.325992, 4.326008, 40.056948], [4.325992, 4.326008, -4e-06], [5e-06, 5.767997, 26.19613], [5e-06, 5.767997, 34.1166], [5e-06, 5.767997, 42.03707], [2.883995, 2.883997, 26.19613], [2.883995, 2.883997, 34.1166], [2.883995, 2.883997, 42.03707], [1.442008, 1.441992, 28.176243], [1.442008, 1.441992, 36.096713], [1.442008, 1.441992, 44.017183], [4.326008, 1.442008, 28.176251], [4.326008, 1.442008, 36.096721], [4.326008, 1.442008, 44.017191], [1.441992, 4.325992, 28.176243], [1.441992, 4.325992, 36.096713], [1.441992, 4.325992, 44.017183], [4.325992, 4.326008, 28.176251], [4.325992, 4.326008, 36.096721], [4.325992, 4.326008, 44.017191], [5.767995, 3e-06, 22.235895], [5.767995, 3e-06, 30.156365], [5.767995, 3e-06, 38.076835], [5.767995, 3e-06, 45.997305], [2.884005, 2.884003, 30.156365], [2.884005, 2.884003, 38.076835], [2.884005, 2.884003, 45.997305], [-0.0, -0.0, 24.216012], [-0.0, -0.0, 32.136482], [-0.0, -0.0, 40.056952], [2.884, 2.884, 24.216012], [2.884, 2.884, 32.136482], [2.884, 2.884, 40.056952], [2.884, 2.884, -0.0], [-0.0, -0.0, 28.176247], [-0.0, -0.0, 36.096717], [-0.0, -0.0, 44.017187], [2.884, 2.884, 28.176247], [2.884, 2.884, 36.096717], [2.884, 2.884, 44.017187], [2.884008, 5.767995, 26.19613], [2.884008, 5.767995, 34.1166], [2.884008, 5.767995, 42.03707], [5.767992, 2.883995, 26.19613], [5.767992, 2.883995, 34.1166], [5.767992, 2.883995, 42.03707], [2.883992, 5e-06, 22.235895], [2.883992, 5e-06, 30.156365], [2.883992, 5e-06, 38.076835], [2.883992, 5e-06, 45.997305], [8e-06, 2.884005, 30.156365], [8e-06, 2.884005, 38.076835], [8e-06, 2.884005, 45.997305]]}, "structure_after_relaxing_A": {"symbols": ["O", "O", "O", "O", "O", "O", "O", "O", "O", "O", "O", "O", "O", "O", "O", "O", "O", "O", "O", "O", "O", "O", "O", "O", "O", "O", "O", "O", "O", "O", "O", "O", "O", "Sn", "Sn", "Sn", "Sn", "Sn", "Sn", "Sn", "Sn", "Sn", "Sn", "Sn", "Ba", "Ba", "Ba", "Ca", "Ca", "Ca", "Ba", "Ba", "Ca", "Ca", "Ca", "O", "O", "O", "O", "O", "O", "O", "O", "O", "O", "O", "O", "O", "O", "O", "O", "O", "O", "O", "O", "O", "O", "O", "O", "O", "O", "O", "O", "O", "O", "O", "O", "O", "O", "O", "O", "O", "O", "O", "Ta", "Ta", "Ta", "Ta", "Ta", "Ta", "Ta", "Ta", "Ta", "Ta", "Ta", "Ta", "Ta", "K", "K", "K", "K", "K", "K", "K", "K", "K", "K", "K", "K", "K"], "cell": [[5.768, 0.0, 0.0], [0.0, 5.768, 0.0], [0.0, 0.0, 47.977422]], "positions": [[1.505731, 1.452694, 47.910083], [1.222557, 1.660631, 7.71765], [1.210919, 1.680226, 15.809321], [4.183271, 1.301441, 8.191989], [4.15841, 1.28439, 16.264075], [1.442296, 4.259701, 48.070757], [1.584729, 4.466559, 7.979571], [1.601124, 4.492005, 16.10057], [4.545443, 4.107369, 8.45391], [4.554757, 4.106582, 16.562039], [0.168208, 0.311016, 2.027413], [0.238655, 0.324517, 10.107225], [0.202126, 0.345705, 18.205498], [2.611104, 2.775512, 2.01385], [2.448692, 2.76071, 10.107225], [2.477529, 2.753758, 18.202077], [1.220248, 1.683162, 4.360658], [1.222557, 1.660631, 12.4968], [1.166707, 1.713389, 20.540467], [4.166881, 1.27103, 3.992884], [4.183271, 1.301441, 12.022461], [4.199663, 1.360888, 20.194201], [1.623066, 4.48963, 4.092562], [1.584729, 4.466559, 12.234879], [1.529651, 4.454403, 20.278435], [4.59516, 4.075877, 3.682814], [4.545443, 4.107369, 11.76054], [4.535797, 4.112398, 19.970672], [5.552532, 5.433406, 6.062615], [5.529345, 5.443483, 14.150115], [3.313514, 3.022054, 6.06829], [3.319308, 3.00729, 14.150115], [3.165502, 2.994223, 22.280956], [0.008117, -0.012476, 0.003632], [0.0, 0.0, 8.08578], [-0.002896, 0.010743, 16.179683], [2.884, 2.884, 8.08578], [2.888595, 2.890305, 16.179086], [0.002816, -0.003612, 4.044314], [0.0, 0.0, 12.12867], [-0.00201, 0.035521, 20.232598], [2.914316, 2.892297, 4.048234], [2.884, 2.884, 12.12867], [2.834349, 2.886529, 20.23491], [2.908106, 5.738571, 2.000115], [2.914729, 5.693258, 10.107225], [2.920922, 5.708907, 18.242936], [0.083298, 2.759199, 1.997111], [0.02197, 2.741947, 10.107225], [0.045212, 2.773143, 18.239107], [2.849338, 0.075068, 6.065252], [2.853271, 0.074742, 14.150115], [5.740299, 3.016867, 6.057549], [5.74603, 3.026053, 14.150115], [5.587974, 3.044029, 22.005482], [1.45089, 1.479412, 24.078706], [1.442008, 1.441992, 32.136486], [1.424214, 1.415534, 40.052353], [4.374658, 1.431473, 24.183673], [4.326008, 1.442008, 32.136478], [4.340765, 1.414599, 40.057567], [4.331097, 1.518042, 48.106906], [1.448974, 4.281411, 24.160691], [1.441992, 4.325992, 32.136486], [1.458136, 4.297272, 40.056832], [4.359649, 4.326179, 24.315724], [4.325992, 4.326008, 32.136478], [4.306204, 4.297132, 40.062335], [4.323314, 4.261902, 48.216133], [0.061219, 5.806578, 26.188987], [5e-06, 5.767997, 34.1166], [0.006645, 5.775703, 42.035968], [2.871107, 2.862037, 26.178261], [2.883995, 2.883997, 34.1166], [2.871215, 2.873603, 42.03673], [1.465573, 1.461682, 28.187556], [1.442008, 1.441992, 36.096713], [1.464171, 1.471273, 44.044573], [4.30637, 1.458535, 28.165213], [4.326008, 1.442008, 36.096721], [4.300544, 1.469497, 44.012217], [1.424499, 4.340411, 28.169741], [1.441992, 4.325992, 36.096713], [1.423937, 4.345939, 44.017212], [4.349101, 4.349401, 28.145153], [4.325992, 4.326008, 36.096721], [4.334569, 4.343058, 43.980134], [5.648295, -0.229017, 22.269996], [5.766796, 0.01024, 30.150479], [5.767995, 3e-06, 38.076835], [5.707831, -0.016694, 45.962877], [2.892973, 2.902564, 30.149951], [2.884005, 2.884003, 38.076835], [2.932447, 2.947542, 46.011583], [-0.140481, -0.012015, 24.202893], [0.0, 0.0, 32.136482], [-0.000845, 0.13163, 40.064025], [2.761304, 2.889309, 24.189864], [2.884, 2.884, 32.136482], [2.881677, 3.013302, 40.055644], [2.869164, 2.85618, -0.00812], [0.001603, -0.142909, 28.166621], [0.0, 0.0, 36.096717], [-0.007555, -0.139435, 44.028437], [2.879921, 2.738071, 28.167834], [2.884, 2.884, 36.096717], [2.885622, 2.757678, 44.005599], [2.846333, 5.726423, 26.190711], [2.884008, 5.767995, 34.1166], [2.879559, 5.76888, 42.035477], [5.739149, 2.835384, 26.193055], [5.767992, 2.883995, 34.1166], [5.768113, 2.88165, 42.036789], [2.821339, 0.037197, 22.221115], [2.886231, -0.039661, 30.162999], [2.883992, 5e-06, 38.076835], [2.88146, -0.044183, 45.983421], [-0.000598, 2.845603, 30.163332], [8e-06, 2.884005, 38.076835], [-0.003327, 2.839633, 46.003628]]}}, "run_times": ["r²SCAN relaxation of a strained layer in the DFT code, 4 runs (20 atoms): 22 to 91 s each on 16 vCPUs (AMD EPYC, Intel Xeon).", "r²SCAN bands and permittivity of a strained layer in the DFT code, 2 runs (20 atoms): 56 to 139 s each on 16 vCPUs (AMD EPYC, Intel Xeon).", "r²SCAN, HSE06, dielectric-dependent hybrid and spin–orbit levels of a strained layer in the DFT code, 2 runs (20 atoms): 77 to 147 s each on 16 vCPUs (AMD EPYC).", "r²SCAN relaxation of the superlattice (120 atoms): 199 s on 16 vCPUs (AMD EPYC)."]}